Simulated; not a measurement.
{"formula": "Ti8Al3", "space_group": "C2/m", "property": "magnetic moments under pressure", "method": {"name": "r²SCAN, from cells of slightly less and more volume with the shape and atoms relaxed, at 0 K", "program": "dft", "known_error": "In our tests of r²SCAN on three strongly magnetic metals, the net moment's fall with pressure was within 12% of the measured one in two of them, but three times too small in YFe₂, and in 29 crystals whose d ln m/d ln V was 1 or more, another meta-GGA found no magnetic order in half, and typically differed by a factor of two in the rest."}, "caution": "The crystal's structure or ground state is in some doubt; see the notes after the results.", "values": {"log_moment_slope_with_log_volume": 3.89, "hydrostatic_bulk_modulus_GPa": 110}, "structure": {"cell": {"a": 9.422, "b": 3.902, "c": 10.308, "beta": 103.64}, "sites": [["Ti", "4i", 0.1871, 0, 0.2712], ["Ti", "4i", 0.272, 0, 0.9107], ["Ti", "4i", 0.3617, 0, 0.5466], ["Ti", "4i", 0.457, 0, 0.1834], ["Al", "2a", 0, 0, 0], ["Al", "4i", 0.0903, 0, 0.6348]], "relaxed_in": "r²SCAN", "starting_structure": "a calculated one from the Alexandria database"}, "ground_state": {"method": "r²SCAN", "program": "dft", "energy_above_hull_meV_per_atom": 34, "magnetic_order": "antiferromagnetic"}, "notes_on_the_results": {"notes": ["With 2% less and more volume (steps of 0.02 in ln V), and the shape and atoms relaxed, in the same magnetic order, the pressure changes by +2.28 and −2.12 GPa, which is a bulk modulus of 110 GPa. Each 1% of volume changes a by 0.37%, b by 0.26% and c by 0.37%, and the angles too.", "The integral of the spin density's size, which is 0.48 μB per atom, changes by −7.99% when squeezed and by +7.56% when stretched, so d ln m/d ln V is 3.89.", "The remaining notes are on the crystal's structure and ground state.", "DFT often gives a metal weak moments that the real one lacks, so this one's may not be real.", "In its magnetic order, a distortion strains the crystal by up to 0.3% and shifts atoms by up to 0.01 Å, which is averaged out in the structure that is given."]}, "run_times": {"this_property": ["r²SCAN relaxation in a fixed cell, 9 runs (22 atoms, 240 k-points, spin-polarised): from 72 s (1 step) to 2.6 min (4 steps) on 16 vCPUs (AMD EPYC), summing to 18 min."]}}